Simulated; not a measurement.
{"material": "Nb₆C₅ on GaN(10-10)", "family": "contacts to nitride semiconductors", "design": {"semiconductor": "GaN", "face": "(10-10)", "contact": "Nb6C5"}, "name": "Nb₆C₅ on GaN(10-10)", "semiconductor": "GaN", "semiconductor_face": "(10-10)", "contact": "Nb6C5", "contact_structure": "relaxed from COD 1536531", "contact_space_group": "C2/m", "spin": "none, so any magnetic order is left out", "terminating_element": null, "segregated_element": null, "method": "Periodic cells of alternating semiconductor and contact, each with two interfaces and its own orientation of the contact, which takes the strain. The learned potential PET-MAD chose each cell's endings and arrangement. Our DFT code then relaxed all but the semiconductor's middle in r²SCAN (PAW, 480 eV). A barrier joins r²SCAN's Fermi level to the bulk's HSE06 band edges through the electrostatic potential in that middle, with spin–orbit coupling in the valence edge. It and the interface energy are means of the cell's two interfaces. The interface energy is against the bulk semiconductor and the strained contact, whose strain energy is the learned potential's, at the chemical potentials given, which are in the middle of any range that is left free, and against the pure element for any added atoms. That with no reservoir has each cell at the potentials that favour it least, of those that the two crystals allow. A relaxation has settled once its forces are under 0.12 eV/Å and the next step promises under 0.03 eV, or once they are under 0.35 eV/Å and two steps have gained under 0.03 eV.", "check_against_measurements": {"summary": "This method failed its comparison with measurements on such contacts. Against published electron barriers of 13 contacts on GaN and AlN, it was 1.16 eV off (root mean square), though studies of n-type and p-type layers differ by more than that among themselves. Within one study, the difference between two contacts was 1.00 eV off, which is worse than the 0.42 eV of predicting none. AlGaN₂, BN, most compounds and interface energies are unchecked. That comparison came before the search was made to favour stoichiometric faces, and a rerun of most of its cases was still worse than predicting none. The calculated gaps of GaN and AlN are 3.15 and 5.61 eV, against a measured 3.43 (Liu et al., MRS Proceedings) and 6.02 (Physical Review B 82, 075208, 2010). So these values are this method's, and aren't known to be a real contact's.", "properties": {}}, "notes": ["every interface is clean and at 0 K; the search lets the outer 3 to 4 Å of each crystal mix, which for a reactive metal can take up most or all of the contact, as that may be only 11 Å thick", "the search is short and can miss the lowest arrangement, and the barriers have no image lowering or band bending", "the k-mesh is shifted to leave out the zone's centre, so states at a band's very edge aren't sampled; a negative barrier means that the Fermi level lies in the band, and its size is rough", "VASP supplied the band edges' small steps from the k-mesh to the true extrema, and the spin–orbit shift", "in choosing the cells, any more or less N than a stoichiometric face has was priced at whichever end of the semiconductor's range of chemical potentials favours it least"], "electron_barrier_eV": 0.64, "hole_barrier_eV": 2.51, "hse06_band_gap_eV": 3.15, "interface_energy_J_per_m2": 1.46, "interface_energy_with_no_reservoir_J_per_m2": 2.0, "values_are": "means over the cells", "cells_without_a_result": 0, "barrier_standard_error_eV": 0.14, "barrier_standard_error_is": "from the 0.27 eV by which such a contact's cells usually scatter", "chemical_potentials_against_the_elements_eV": {"Ga": -0.65, "N": -0.65, "Nb": -0.69, "C": -0.83}, "cells": [{"contact_face": "(11-1)", "contact_strains_percent": [0.9, -1.0], "area_angstrom2": 66.2, "formula": "C29Ga60N60Nb40", "electron_barrier_eV": 0.92, "hole_barrier_eV": 2.23, "interface_energy_J_per_m2": 1.61, "rough_electron_barriers_at_the_semiconductors_upper_and_lower_faces_from_the_field_in_its_middle_eV": [1.08, 0.76], "k_mesh": [4, 4, 1], "largest_force_eV_per_angstrom": 0.031, "relaxation_settled": true, "thickest_mixed_layer_angstrom": 0.0, "contact_atoms": 69, "contact_atoms_over_3.6_angstrom_from_the_semiconductors": 45, "structure_from_the_learned_potential": {"lattice_angstrom": [[-6.377, 0.0, 0.0], [-3.188, -10.388, 0.0], [0.026, 0.838, 34.419]], "species": ["Nb", "Nb", "Nb", "Nb", "C", "C", "C", "C", "Nb", "Nb", "Nb", "Nb", "C", "Nb", "Nb", "Nb", "Nb", "Ga", "Ga", "Ga", "Ga", "N", "N", "N", "N", "N", "N", "N", "Ga", "Ga", "N", "Ga", "Ga", "Ga", "Ga", "N", "N", "Ga", "Ga", "N", "N", "Ga", "N", "Ga", "N", "Ga", "N", "Ga", "N", "Ga", "N", "Ga", "N", "Ga", "N", "Ga", "N", "Ga", "N", "Ga", "N", "Ga", "N", "Ga", "N", "Ga", "N", "Ga", "N", "Ga", "N", "Ga", "N", "Ga", "N", "Ga", "N", "Ga", "N", "Ga", "N", "Ga", "N", "Ga", "N", "Ga", "N", "Ga", "N", "Ga", "N", "Ga", "N", "Ga", "N", "Ga", "N", "Ga", "N", "Ga", "N", "Ga", "N", "Ga", "N", "Ga", "Ga", "Ga", "Ga", "N", "N", "N", "N", "N", "N", "N", "N", "Ga", "Ga", "Ga", "Ga", "Ga", "Ga", "Ga", "Ga", "N", "N", "N", "N", "N", "N", "N", "N", "Ga", "Ga", "Ga", "Ga", "Nb", "Nb", "Nb", "Nb", "C", "C", "C", "C", "Nb", "Nb", "Nb", "Nb", "C", "C", "C", "C", "Nb", "Nb", "Nb", "Nb", "C", "C", "Nb", "Nb", "Nb", "Nb", "C", "C", "C", "C", "Nb", "Nb", "Nb", "Nb", "C", "C", "C", "C", "Nb", "Nb", "Nb", "Nb", "C", "C", "Nb", "Nb", "Nb", "Nb", "C", "C", "C", "C"], "cartesian_positions_angstrom": [[-3.97, -9.607, -13.122], [-2.421, -4.397, -13.085], [-7.144, -9.583, -13.071], [-5.601, -4.36, -12.993], [-7.182, -5.77, -12.291], [-5.592, -0.601, -12.286], [-2.383, -0.612, -12.304], [-3.986, -5.76, -12.262], [-5.604, -7.186, -11.743], [-4.031, -1.98, -11.717], [-0.832, -1.986, -11.702], [-2.312, -7.197, -11.709], [-7.107, -8.655, -11.249], [-4.201, -4.733, -10.368], [-5.484, -9.928, -10.381], [-8.533, -9.94, -10.351], [-7.382, -4.769, -10.337], [-2.811, -2.434, -9.329], [-3.593, -7.695, -9.326], [-6.018, -2.456, -9.32], [-6.659, -7.639, -9.23], [-2.634, -4.521, -9.135], [-3.796, -9.732, -9.137], [-5.818, -4.507, -9.117], [-6.945, -9.657, -8.975], [-3.284, -7.149, -7.437], [-3.092, -1.955, -7.427], [-6.282, -1.95, -7.426], [-0.111, 0.002, -7.346], [-3.088, -5.203, -7.339], [-6.458, -7.116, -7.358], [-6.273, -5.18, -7.312], [-3.289, -0.01, -7.279], [-4.701, -2.598, -6.472], [-1.516, -2.599, -6.47], [-1.506, -4.551, -6.429], [-4.68, -4.55, -6.426], [-8.055, -7.804, -6.46], [-4.85, -7.796, -6.447], [-4.872, -9.747, -6.406], [-8.087, -9.752, -6.401], [-1.584, -5.194, -4.584], [-7.987, -7.15, -4.623], [-4.769, -5.192, -4.581], [-4.792, -7.148, -4.615], [-7.987, -10.393, -4.574], [-4.769, -1.962, -4.627], [-4.79, -10.392, -4.576], [-1.581, -1.961, -4.627], [-3.188, -7.789, -3.682], [-3.188, -9.746, -3.682], [-6.377, -7.789, -3.682], [-6.377, -9.746, -3.682], [-6.377, -2.595, -3.682], [-6.377, -4.552, -3.682], [-3.188, -2.595, -3.682], [-3.188, -4.552, -3.682], [-6.377, -5.192, -1.841], [-6.377, -7.148, -1.841], [-3.188, -5.192, -1.841], [-3.188, -7.148, -1.841], [-6.377, -10.386, -1.841], [-3.188, -1.955, -1.841], [-3.188, -10.386, -1.841], [-6.377, -1.955, -1.841], [-7.971, -7.789, -0.92], [-7.971, -9.746, -0.92], [-4.783, -7.789, -0.92], [-4.783, -9.746, -0.92], [-4.783, -2.595, -0.92], [-4.783, -4.552, -0.92], [-1.594, -2.595, -0.92], [-1.594, -4.552, -0.92], [-4.783, -5.192, 0.92], [-4.783, -7.148, 0.92], [-1.594, -5.192, 0.92], [-7.971, -7.148, 0.92], [-4.783, -10.386, 0.92], [-1.594, -1.955, 0.92], [-7.971, -10.386, 0.92], [-4.783, -1.955, 0.92], [-6.377, -7.789, 1.841], [-6.377, -9.746, 1.841], [-3.188, -7.789, 1.841], [-3.188, -9.746, 1.841], [-3.188, -2.595, 1.841], [-3.188, -4.552, 1.841], [-6.377, -2.595, 1.841], [-6.377, -4.552, 1.841], [-3.188, -5.192, 3.682], [-3.188, -7.148, 3.682], [-6.377, -5.192, 3.682], [-6.377, -7.148, 3.682], [-3.188, -10.386, 3.682], [-6.377, -1.955, 3.682], [-6.377, -10.386, 3.682], [-3.188, -1.955, 3.682], [-4.785, -7.786, 4.599], [-4.778, -9.743, 4.594], [-7.972, -7.787, 4.599], [-7.966, -9.743, 4.596], [-1.592, -2.593, 4.599], [-1.599, -4.549, 4.595], [-4.779, -2.592, 4.6], [-4.788, -4.549, 4.595], [-1.562, 0.002, 6.412], [-1.625, -5.192, 6.414], [-4.814, -5.192, 6.414], [-4.75, 0.002, 6.416], [-4.807, -7.148, 6.456], [-4.758, -1.954, 6.457], [-1.572, -1.954, 6.456], [-7.99, -7.148, 6.457], [-3.225, -4.547, 7.327], [-3.154, -9.741, 7.326], [-6.414, -4.55, 7.33], [-6.338, -9.744, 7.331], [-3.21, -7.786, 7.369], [-6.354, -2.594, 7.372], [-3.163, -2.592, 7.38], [-6.399, -7.788, 7.381], [-3.306, -5.192, 9.128], [-6.26, 0.002, 9.127], [-6.504, -5.197, 9.132], [-3.056, -0.004, 9.132], [-3.271, -7.127, 9.224], [-6.295, -1.933, 9.225], [-3.098, -1.94, 9.248], [-6.46, -7.133, 9.249], [-7.842, -9.718, 10.01], [-4.909, -4.509, 10.022], [-1.723, -4.523, 10.026], [-4.655, -9.702, 10.037], [-4.701, -2.52, 10.209], [-4.858, -7.726, 10.21], [-8.071, -7.709, 10.243], [-1.49, -2.526, 10.245], [-7.343, -9.819, 11.982], [-5.41, -4.629, 12.004], [-2.215, -4.632, 12.02], [-4.134, -9.826, 12.041], [-7.067, -5.907, 12.58], [-5.68, -0.71, 12.577], [-3.872, -5.897, 12.588], [-2.484, -0.708, 12.588], [-2.33, -7.371, 13.113], [-0.843, -2.177, 13.121], [-4.032, -2.069, 13.348], [-5.529, -7.263, 13.355], [-2.378, -3.527, 13.932], [-3.968, -8.729, 13.936], [-7.17, -8.73, 13.944], [-5.583, -3.542, 13.953], [-5.642, -10.065, 14.63], [-3.991, -4.864, 14.634], [-7.101, -4.839, 14.656], [-8.736, -10.026, 14.656], [-5.554, -6.35, 15.307], [-3.994, -1.159, 15.305], [-4.016, -7.845, 15.982], [-2.42, -2.641, 15.985], [-7.117, -7.801, 16.037], [-5.521, -2.616, 16.043], [-3.97, -3.956, 16.677], [-5.57, -9.157, 16.669], [-8.755, -9.169, 16.674], [-7.161, -3.972, 16.68], [-5.563, -5.441, 17.235], [-3.98, -0.25, 17.235], [-2.377, -5.34, 17.453], [-0.784, -0.154, 17.452], [-5.562, -1.608, 18.029], [-7.155, -6.798, 18.017], [-3.97, -6.809, 18.031], [-2.381, -1.624, 18.029], [-7.2, -2.972, 18.647], [-8.799, -8.16, 18.627], [-3.925, -2.945, 18.696], [-5.509, -8.136, 18.676], [-2.373, -4.449, 19.382], [-3.962, -9.657, 19.374], [-7.19, -5.933, 20.061], [-5.603, -0.768, 20.088], [-3.921, -5.905, 20.139], [-2.338, -0.735, 20.109], [-0.788, -2.084, 20.756], [-2.359, -7.278, 20.724], [-5.546, -7.288, 20.717], [-3.978, -2.1, 20.758]]}, "structure_relaxed_in_r2scan": {"lattice_angstrom": [[-6.377, 0.0, 0.0], [-3.188, -10.388, 0.0], [0.0, 0.787, 34.343]], "species": ["Nb", "Nb", "Nb", "Nb", "C", "C", "C", "C", "Nb", "Nb", "Nb", "Nb", "C", "Nb", "Nb", "Nb", "Nb", "Ga", "Ga", "Ga", "Ga", "N", "N", "N", "N", "N", "N", "N", "Ga", "Ga", "N", "Ga", "Ga", "Ga", "Ga", "N", "N", "Ga", "Ga", "N", "N", "Ga", "N", "Ga", "N", "Ga", "N", "Ga", "N", "Ga", "N", "Ga", "N", "Ga", "N", "Ga", "N", "Ga", "N", "Ga", "N", "Ga", "N", "Ga", "N", "Ga", "N", "Ga", "N", "Ga", "N", "Ga", "N", "Ga", "N", "Ga", "N", "Ga", "N", "Ga", "N", "Ga", "N", "Ga", "N", "Ga", "N", "Ga", "N", "Ga", "N", "Ga", "N", "Ga", "N", "Ga", "N", "Ga", "N", "Ga", "N", "Ga", "N", "Ga", "N", "Ga", "Ga", "Ga", "Ga", "N", "N", "N", "N", "N", "N", "N", "N", "Ga", "Ga", "Ga", "Ga", "Ga", "Ga", "Ga", "Ga", "N", "N", "N", "N", "N", "N", "N", "N", "Ga", "Ga", "Ga", "Ga", "Nb", "Nb", "Nb", "Nb", "C", "C", "C", "C", "Nb", "Nb", "Nb", "Nb", "C", "C", "C", "C", "Nb", "Nb", "Nb", "Nb", "C", "C", "Nb", "Nb", "Nb", "Nb", "C", "C", "C", "C", "Nb", "Nb", "Nb", "Nb", "C", "C", "C", "C", "Nb", "Nb", "Nb", "Nb", "C", "C", "Nb", "Nb", "Nb", "Nb", "C", "C", "C", "C"], "cartesian_positions_angstrom": [[-3.96, -9.601, -13.119], [-2.373, -4.407, -13.102], [-7.143, -9.56, -13.026], [-5.579, -4.359, -12.989], [-7.189, -5.76, -12.285], [-5.564, -0.585, -12.298], [-2.371, -0.603, -12.317], [-3.975, -5.735, -12.251], [-5.62, -7.161, -11.759], [-4.0, -1.973, -11.723], [-0.81, -1.951, -11.669], [-2.316, -7.203, -11.684], [-7.094, -8.655, -11.236], [-4.258, -4.679, -10.372], [-5.449, -9.917, -10.395], [-8.536, -9.932, -10.377], [-7.427, -4.697, -10.324], [-2.827, -2.4, -9.34], [-3.576, -7.694, -9.32], [-6.006, -2.432, -9.32], [-6.693, -7.621, -9.226], [-2.668, -4.55, -9.142], [-3.782, -9.688, -9.113], [-5.852, -4.518, -9.116], [-6.918, -9.667, -8.986], [-3.27, -7.147, -7.406], [-3.098, -1.957, -7.417], [-6.286, -1.946, -7.415], [-0.106, 0.009, -7.353], [-3.094, -5.213, -7.334], [-6.444, -7.117, -7.338], [-6.28, -5.189, -7.305], [-3.288, -0.008, -7.293], [-4.706, -2.592, -6.474], [-1.52, -2.593, -6.476], [-1.511, -4.544, -6.428], [-4.684, -4.543, -6.425], [-8.045, -7.801, -6.458], [-4.838, -7.799, -6.448], [-4.871, -9.748, -6.401], [-8.084, -9.747, -6.396], [-1.585, -5.194, -4.59], [-7.985, -7.147, -4.61], [-4.77, -5.194, -4.588], [-4.79, -7.147, -4.604], [-7.987, -10.392, -4.581], [-4.769, -1.96, -4.618], [-4.79, -10.392, -4.583], [-1.581, -1.961, -4.619], [-3.188, -7.789, -3.682], [-3.188, -9.746, -3.682], [-6.377, -7.789, -3.682], [-6.377, -9.746, -3.682], [-6.377, -2.595, -3.682], [-6.377, -4.552, -3.682], [-3.188, -2.595, -3.682], [-3.188, -4.552, -3.682], [-6.377, -5.192, -1.841], [-6.377, -7.148, -1.841], [-3.188, -5.192, -1.841], [-3.188, -7.148, -1.841], [-6.377, -10.386, -1.841], [-3.188, -1.955, -1.841], [-3.188, -10.386, -1.841], [-6.377, -1.955, -1.841], [-7.971, -7.789, -0.92], [-7.971, -9.746, -0.92], [-4.783, -7.789, -0.92], [-4.783, -9.746, -0.92], [-4.783, -2.595, -0.92], [-4.783, -4.552, -0.92], [-1.594, -2.595, -0.92], [-1.594, -4.552, -0.92], [-4.783, -5.192, 0.92], [-4.783, -7.148, 0.92], [-1.594, -5.192, 0.92], [-7.971, -7.148, 0.92], [-4.783, -10.386, 0.92], [-1.594, -1.955, 0.92], [-7.971, -10.386, 0.92], [-4.783, -1.955, 0.92], [-6.377, -7.789, 1.841], [-6.377, -9.746, 1.841], [-3.188, -7.789, 1.841], [-3.188, -9.746, 1.841], [-3.188, -2.595, 1.841], [-3.188, -4.552, 1.841], [-6.377, -2.595, 1.841], [-6.377, -4.552, 1.841], [-3.188, -5.192, 3.682], [-3.188, -7.148, 3.682], [-6.377, -5.192, 3.682], [-6.377, -7.148, 3.682], [-3.188, -10.386, 3.682], [-6.377, -1.955, 3.682], [-6.377, -10.386, 3.682], [-3.188, -1.955, 3.682], [-4.788, -7.786, 4.608], [-4.778, -9.74, 4.585], [-7.975, -7.786, 4.608], [-7.965, -9.741, 4.586], [-1.59, -2.592, 4.608], [-1.6, -4.547, 4.584], [-4.778, -2.592, 4.609], [-4.788, -4.547, 4.586], [-1.559, 0.007, 6.414], [-1.629, -5.187, 6.414], [-4.818, -5.188, 6.416], [-4.747, 0.006, 6.417], [-4.821, -7.142, 6.452], [-4.743, -1.948, 6.453], [-1.556, -1.947, 6.453], [-8.007, -7.142, 6.452], [-3.226, -4.536, 7.311], [-3.15, -9.73, 7.311], [-6.417, -4.538, 7.312], [-6.336, -9.731, 7.315], [-3.23, -7.78, 7.388], [-6.335, -2.587, 7.389], [-3.144, -2.586, 7.392], [-6.419, -7.78, 7.393], [-3.325, -5.191, 9.122], [-6.236, -0.0, 9.12], [-6.529, -5.196, 9.122], [-3.038, -0.001, 9.124], [-3.325, -7.122, 9.23], [-6.239, -1.931, 9.231], [-3.048, -1.931, 9.241], [-6.515, -7.126, 9.241], [-7.824, -9.709, 9.992], [-4.93, -4.521, 9.99], [-1.743, -4.508, 10.005], [-4.63, -9.709, 10.008], [-4.632, -2.526, 10.246], [-4.929, -7.723, 10.252], [-8.131, -7.694, 10.28], [-1.433, -2.518, 10.282], [-7.313, -9.866, 11.951], [-5.438, -4.672, 11.96], [-2.234, -4.694, 12.0], [-4.116, -9.879, 12.002], [-7.078, -5.965, 12.534], [-5.661, -0.759, 12.546], [-3.899, -5.949, 12.57], [-2.476, -0.762, 12.553], [-2.327, -7.396, 13.141], [-0.84, -2.194, 13.159], [-4.036, -2.11, 13.271], [-5.523, -7.313, 13.272], [-2.39, -3.594, 13.874], [-3.97, -8.783, 13.888], [-7.165, -8.801, 13.892], [-5.579, -3.602, 13.903], [-5.629, -10.14, 14.578], [-4.001, -4.929, 14.581], [-7.114, -4.934, 14.602], [-8.732, -10.11, 14.606], [-5.566, -6.412, 15.25], [-3.998, -1.223, 15.256], [-4.027, -7.92, 15.916], [-2.43, -2.717, 15.913], [-7.13, -7.875, 15.97], [-5.535, -2.682, 15.971], [-3.975, -4.029, 16.615], [-5.573, -9.229, 16.613], [-8.767, -9.24, 16.622], [-7.17, -4.046, 16.622], [-5.564, -5.51, 17.155], [-3.975, -0.317, 17.162], [-2.392, -5.398, 17.411], [-0.8, -0.216, 17.414], [-5.575, -1.661, 17.962], [-7.172, -6.858, 17.947], [-3.978, -6.862, 17.962], [-2.387, -1.682, 17.962], [-7.206, -3.027, 18.563], [-8.811, -8.205, 18.552], [-3.941, -2.993, 18.62], [-5.518, -8.178, 18.611], [-2.38, -4.497, 19.31], [-3.972, -9.701, 19.304], [-7.206, -5.984, 19.986], [-5.625, -0.833, 20.028], [-3.936, -5.964, 20.073], [-2.34, -0.801, 20.052], [-0.802, -2.13, 20.708], [-2.372, -7.331, 20.668], [-5.556, -7.339, 20.657], [-3.98, -2.15, 20.691]]}}, {"contact_face": "(001)", "contact_strains_percent": [0.6, -5.3], "area_angstrom2": 49.7, "formula": "C26Ga42N42Nb36", "electron_barrier_eV": 0.54, "hole_barrier_eV": 2.61, "interface_energy_J_per_m2": 1.4, "k_mesh": [6, 4, 1], "largest_force_eV_per_angstrom": 0.092, "relaxation_settled": true, "thickest_mixed_layer_angstrom": 0.0, "contact_atoms": 62, "contact_atoms_over_3.6_angstrom_from_the_semiconductors": 44, "structure_from_the_learned_potential": {"lattice_angstrom": [[0.0, 5.194, 0.0], [-9.565, 0.0, 0.0], [-1.592, -0.472, 34.948]], "species": ["Nb", "Nb", "Nb", "Nb", "Nb", "Nb", "C", "C", "C", "C", "C", "C", "Nb", "Nb", "Nb", "Nb", "Nb", "Nb", "N", "N", "N", "Ga", "Ga", "Ga", "Ga", "Ga", "Ga", "N", "N", "N", "N", "N", "N", "Ga", "Ga", "Ga", "Ga", "N", "Ga", "N", "Ga", "N", "Ga", "N", "Ga", "N", "Ga", "N", "Ga", "N", "Ga", "N", "Ga", "N", "Ga", "N", "Ga", "N", "Ga", "N", "Ga", "N", "Ga", "N", "Ga", "N", "Ga", "N", "Ga", "N", "Ga", "N", "Ga", "N", "Ga", "N", "Ga", "N", "Ga", "N", "Ga", "N", "Ga", "N", "Ga", "Ga", "Ga", "N", "N", "N", "N", "N", "N", "Ga", "Ga", "Ga", "Ga", "Ga", "Ga", "N", "N", "N", "Nb", "Nb", "Nb", "Nb", "Nb", "Nb", "C", "C", "C", "C", "C", "C", "Nb", "Nb", "Nb", "Nb", "Nb", "Nb", "C", "C", "C", "C", "Nb", "Nb", "Nb", "Nb", "Nb", "Nb", "C", "C", "C", "C", "C", "C", "Nb", "Nb", "Nb", "Nb", "Nb", "Nb", "C", "C", "C", "C"], "cartesian_positions_angstrom": [[-0.007, 3.174, -13.54], [-3.116, 3.095, -13.531], [-6.462, 3.094, -13.533], [-4.789, 0.603, -13.514], [-7.9, 0.504, -13.508], [-1.678, 0.504, -13.508], [-0.007, 4.823, -12.276], [-6.383, 4.843, -12.252], [-3.195, 4.844, -12.251], [-4.789, 2.281, -12.183], [-1.61, 2.294, -12.174], [-7.965, 2.294, -12.174], [-0.004, 1.358, -11.044], [-6.377, 1.362, -10.99], [-3.197, 1.362, -10.99], [-4.788, 4.082, -10.931], [-1.598, 4.085, -10.904], [-7.979, 4.085, -10.904], [-0.001, 5.025, -9.492], [-3.188, 5.023, -9.479], [-6.38, 5.022, -9.479], [-0.005, 2.979, -9.019], [-3.196, 3.006, -9.007], [-6.376, 3.006, -9.007], [-0.0, 5.216, -7.464], [-3.189, 5.223, -7.449], [-6.377, 5.223, -7.449], [0.001, 3.264, -7.18], [-3.188, 3.271, -7.166], [-6.375, 3.271, -7.166], [-1.592, 0.652, -6.537], [-7.974, 0.652, -6.537], [-4.783, 0.656, -6.532], [-7.971, 2.587, -6.366], [-1.592, 2.587, -6.366], [-4.782, 2.589, -6.361], [-4.782, 0.001, -4.613], [-4.783, 3.244, -4.565], [-1.593, 0.001, -4.616], [-1.594, 3.242, -4.569], [-7.972, 0.001, -4.616], [-7.972, 3.242, -4.569], [-6.377, 2.599, -3.682], [-6.377, 0.642, -3.682], [-3.188, 2.599, -3.682], [-3.188, 0.642, -3.682], [0.0, 2.599, -3.682], [0.0, 0.642, -3.682], [-3.188, 0.002, -1.841], [-3.188, 3.239, -1.841], [0.0, 0.002, -1.841], [0.0, 3.239, -1.841], [-6.377, 0.002, -1.841], [-6.377, 3.239, -1.841], [-4.783, 2.599, -0.92], [-4.783, 0.642, -0.92], [-1.594, 2.599, -0.92], [-1.594, 0.642, -0.92], [-7.971, 2.599, -0.92], [-7.971, 0.642, -0.92], [-1.594, 0.002, 0.92], [-1.594, 3.239, 0.92], [-7.971, 0.002, 0.92], [-7.971, 3.239, 0.92], [-4.783, 0.002, 0.92], [-4.783, 3.239, 0.92], [-3.188, 2.599, 1.841], [-3.188, 0.642, 1.841], [0.0, 2.599, 1.841], [0.0, 0.642, 1.841], [-6.377, 2.599, 1.841], [-6.377, 0.642, 1.841], [0.0, 0.002, 3.682], [0.0, 3.239, 3.682], [-6.377, 0.002, 3.682], [-6.377, 3.239, 3.682], [-3.188, 0.002, 3.682], [-3.188, 3.239, 3.682], [-1.594, 2.605, 4.616], [-1.595, 0.649, 4.579], [-7.971, 2.604, 4.613], [-7.971, 0.649, 4.576], [-4.782, 2.605, 4.616], [-4.783, 0.649, 4.579], [-7.97, 5.187, 6.37], [-1.595, 5.189, 6.375], [-4.78, 5.189, 6.375], [-7.97, 3.241, 6.506], [-4.781, 3.243, 6.51], [-1.595, 3.243, 6.51], [-6.378, 0.668, 7.24], [-9.563, 0.668, 7.24], [-3.188, 0.672, 7.247], [-6.376, 2.623, 7.462], [0.001, 2.623, 7.462], [-3.187, 2.63, 7.474], [-6.384, 5.199, 8.986], [-0.0, 5.199, 8.986], [-3.192, 5.222, 8.999], [-6.374, 3.238, 9.389], [-0.003, 3.237, 9.39], [-3.188, 3.241, 9.402], [-1.598, 4.185, 10.867], [-4.784, 4.184, 10.867], [-7.974, 4.192, 10.893], [-6.384, 1.718, 10.969], [-9.563, 1.716, 10.97], [-3.192, 1.72, 11.021], [-4.798, 0.785, 12.144], [-1.588, 0.786, 12.145], [-7.973, 0.799, 12.156], [-0.003, 3.425, 12.219], [-6.383, 3.425, 12.22], [-3.192, 3.445, 12.244], [-1.522, 2.578, 13.482], [-4.863, 2.577, 13.484], [-7.975, 2.475, 13.49], [-6.303, 5.18, 13.492], [-0.08, 5.179, 13.494], [-3.192, 5.1, 13.504], [-9.556, 1.705, 14.824], [-4.774, 4.293, 14.822], [-6.398, 1.713, 14.824], [-1.616, 4.302, 14.822], [-7.971, 0.916, 16.153], [-3.189, 3.517, 16.152], [-0.083, 3.42, 16.162], [-4.869, 0.822, 16.16], [-6.304, 3.424, 16.2], [-1.518, 0.828, 16.199], [-7.979, 2.587, 17.442], [-3.196, 5.186, 17.442], [-4.786, 2.6, 17.458], [-9.57, 5.198, 17.46], [-6.375, 5.212, 17.475], [-1.593, 2.612, 17.476], [-8.051, 4.378, 18.719], [-3.272, 1.779, 18.718], [-4.706, 4.382, 18.754], [-9.485, 1.785, 18.752], [-6.385, 1.688, 18.765], [-1.602, 4.28, 18.767], [-7.957, 0.891, 20.092], [-3.175, 3.499, 20.092], [-4.8, 0.899, 20.092], [-0.017, 3.507, 20.092]]}, "structure_relaxed_in_r2scan": {"lattice_angstrom": [[0.0, 5.194, 0.0], [-9.565, 0.0, 0.0], [-1.581, -0.466, 34.948]], "species": ["Nb", "Nb", "Nb", "Nb", "Nb", "Nb", "C", "C", "C", "C", "C", "C", "Nb", "Nb", "Nb", "Nb", "Nb", "Nb", "N", "N", "N", "Ga", "Ga", "Ga", "Ga", "Ga", "Ga", "N", "N", "N", "N", "N", "N", "Ga", "Ga", "Ga", "Ga", "N", "Ga", "N", "Ga", "N", "Ga", "N", "Ga", "N", "Ga", "N", "Ga", "N", "Ga", "N", "Ga", "N", "Ga", "N", "Ga", "N", "Ga", "N", "Ga", "N", "Ga", "N", "Ga", "N", "Ga", "N", "Ga", "N", "Ga", "N", "Ga", "N", "Ga", "N", "Ga", "N", "Ga", "N", "Ga", "N", "Ga", "N", "Ga", "Ga", "Ga", "N", "N", "N", "N", "N", "N", "Ga", "Ga", "Ga", "Ga", "Ga", "Ga", "N", "N", "N", "Nb", "Nb", "Nb", "Nb", "Nb", "Nb", "C", "C", "C", "C", "C", "C", "Nb", "Nb", "Nb", "Nb", "Nb", "Nb", "C", "C", "C", "C", "Nb", "Nb", "Nb", "Nb", "Nb", "Nb", "C", "C", "C", "C", "C", "C", "Nb", "Nb", "Nb", "Nb", "Nb", "Nb", "C", "C", "C", "C"], "cartesian_positions_angstrom": [[-0.006, 3.182, -13.55], [-3.091, 3.069, -13.532], [-6.482, 3.066, -13.532], [-4.79, 0.606, -13.524], [-7.891, 0.481, -13.532], [-1.686, 0.479, -13.526], [-0.003, 4.816, -12.282], [-6.373, 4.832, -12.27], [-3.198, 4.832, -12.266], [-4.783, 2.265, -12.194], [-1.603, 2.278, -12.192], [-7.967, 2.281, -12.193], [0.0, 1.349, -11.088], [-6.384, 1.366, -10.998], [-3.183, 1.367, -10.997], [-4.784, 4.099, -10.945], [-1.61, 4.089, -10.901], [-7.958, 4.093, -10.904], [-0.002, 5.036, -9.476], [-3.186, 5.038, -9.456], [-6.381, 5.037, -9.456], [0.001, 2.989, -9.034], [-3.21, 3.028, -9.009], [-6.358, 3.026, -9.01], [-0.0, 5.219, -7.472], [-3.188, 5.229, -7.447], [-6.378, 5.228, -7.448], [-0.0, 3.268, -7.177], [-3.191, 3.281, -7.151], [-6.375, 3.28, -7.153], [-1.59, 0.658, -6.516], [-7.976, 0.658, -6.516], [-4.783, 0.663, -6.51], [-7.973, 2.593, -6.367], [-1.592, 2.593, -6.367], [-4.783, 2.596, -6.355], [-4.783, 0.003, -4.622], [-4.783, 3.249, -4.548], [-1.593, 0.002, -4.626], [-1.593, 3.246, -4.556], [-7.972, 0.002, -4.626], [-7.972, 3.246, -4.556], [-6.377, 2.599, -3.682], [-6.377, 0.642, -3.682], [-3.188, 2.599, -3.682], [-3.188, 0.642, -3.682], [0.0, 2.599, -3.682], [0.0, 0.642, -3.682], [-3.188, 0.002, -1.841], [-3.188, 3.239, -1.841], [0.0, 0.002, -1.841], [0.0, 3.239, -1.841], [-6.377, 0.002, -1.841], [-6.377, 3.239, -1.841], [-4.783, 2.599, -0.92], [-4.783, 0.642, -0.92], [-1.594, 2.599, -0.92], [-1.594, 0.642, -0.92], [-7.971, 2.599, -0.92], [-7.971, 0.642, -0.92], [-1.594, 0.002, 0.92], [-1.594, 3.239, 0.92], [-7.971, 0.002, 0.92], [-7.971, 3.239, 0.92], [-4.783, 0.002, 0.92], [-4.783, 3.239, 0.92], [-3.188, 2.599, 1.841], [-3.188, 0.642, 1.841], [0.0, 2.599, 1.841], [0.0, 0.642, 1.841], [-6.377, 2.599, 1.841], [-6.377, 0.642, 1.841], [0.0, 0.002, 3.682], [0.0, 3.239, 3.682], [-6.377, 0.002, 3.682], [-6.377, 3.239, 3.682], [-3.188, 0.002, 3.682], [-3.188, 3.239, 3.682], [-1.595, 2.605, 4.626], [-1.595, 0.65, 4.569], [-7.971, 2.604, 4.622], [-7.971, 0.651, 4.562], [-4.782, 2.605, 4.626], [-4.782, 0.65, 4.569], [-7.972, 5.192, 6.367], [-1.599, 5.194, 6.379], [-4.781, 5.195, 6.379], [-7.972, 3.244, 6.492], [-4.782, 3.246, 6.497], [-1.597, 3.246, 6.496], [-6.381, 0.667, 7.231], [-9.564, 0.666, 7.231], [-3.19, 0.671, 7.249], [-6.378, 2.617, 7.462], [-0.002, 2.615, 7.461], [-3.19, 2.625, 7.482], [-6.395, 5.173, 8.986], [0.011, 5.169, 8.984], [-3.194, 5.202, 9.011], [-6.378, 3.207, 9.368], [-0.005, 3.205, 9.367], [-3.191, 3.21, 9.385], [-1.584, 4.182, 10.862], [-4.801, 4.178, 10.864], [-7.976, 4.174, 10.903], [-6.38, 1.708, 10.968], [-9.573, 1.709, 10.965], [-3.196, 1.723, 11.056], [-4.796, 0.797, 12.156], [-1.591, 0.8, 12.154], [-7.978, 0.814, 12.159], [0.002, 3.438, 12.219], [-6.386, 3.438, 12.222], [-3.192, 3.456, 12.232], [-1.51, 2.6, 13.487], [-4.87, 2.597, 13.493], [-7.97, 2.476, 13.489], [-6.282, 5.201, 13.494], [-0.102, 5.2, 13.494], [-3.19, 5.089, 13.51], [-9.552, 1.707, 14.829], [-4.777, 4.305, 14.827], [-6.403, 1.719, 14.833], [-1.608, 4.32, 14.829], [-7.966, 0.926, 16.162], [-3.182, 3.525, 16.154], [-0.086, 3.414, 16.158], [-4.862, 0.82, 16.158], [-6.284, 3.417, 16.204], [-1.505, 0.822, 16.212], [-7.97, 2.594, 17.445], [-3.184, 5.192, 17.438], [-4.777, 2.604, 17.456], [-9.566, 5.202, 17.453], [-6.373, 5.211, 17.465], [-1.594, 2.614, 17.47], [-8.059, 4.39, 18.705], [-3.272, 1.79, 18.699], [-4.691, 4.393, 18.751], [-9.481, 1.793, 18.752], [-6.376, 1.685, 18.747], [-1.595, 4.28, 18.755], [-7.939, 0.893, 20.075], [-3.169, 3.486, 20.082], [-4.79, 0.906, 20.078], [0.001, 3.501, 20.084]]}}, {"contact_face": "(001)", "contact_strains_percent": [0.8, -5.4], "area_angstrom2": 49.7, "formula": "C26Ga48N48Nb36", "electron_barrier_eV": 0.51, "hole_barrier_eV": 2.65, "interface_energy_J_per_m2": 1.38, "k_mesh": [6, 4, 1], "largest_force_eV_per_angstrom": 0.097, "relaxation_settled": true, "thickest_mixed_layer_angstrom": 0.0, "contact_atoms": 62, "contact_atoms_over_3.6_angstrom_from_the_semiconductors": 44, "structure_from_the_learned_potential": {"lattice_angstrom": [[0.0, 5.194, 0.0], [-9.565, 0.0, 0.0], [3.19, 0.49, 37.698]], "species": ["Nb", "Nb", "Nb", "Nb", "Nb", "Nb", "C", "C", "C", "C", "C", "C", "Nb", "Nb", "Nb", "Nb", "Nb", "Nb", "N", "N", "N", "Ga", "Ga", "Ga", "Ga", "Ga", "Ga", "N", "N", "N", "N", "N", "N", "Ga", "Ga", "Ga", "Ga", "Ga", "Ga", "N", "N", "N", "N", "N", "N", "Ga", "Ga", "Ga", "Ga", "N", "Ga", "N", "Ga", "N", "Ga", "N", "Ga", "N", "Ga", "N", "Ga", "N", "Ga", "N", "Ga", "N", "Ga", "N", "Ga", "N", "Ga", "N", "Ga", "N", "Ga", "N", "Ga", "N", "Ga", "N", "Ga", "N", "Ga", "N", "Ga", "N", "Ga", "N", "Ga", "N", "Ga", "N", "Ga", "N", "Ga", "N", "Ga", "Ga", "Ga", "N", "N", "N", "N", "N", "N", "Ga", "Ga", "Ga", "Ga", "Ga", "Ga", "N", "N", "N", "Nb", "Nb", "Nb", "Nb", "Nb", "Nb", "C", "C", "C", "C", "C", "C", "Nb", "Nb", "Nb", "Nb", "Nb", "Nb", "C", "C", "C", "C", "Nb", "Nb", "Nb", "Nb", "Nb", "Nb", "C", "C", "C", "C", "C", "C", "Nb", "Nb", "Nb", "Nb", "Nb", "Nb", "C", "C", "C", "C"], "cartesian_positions_angstrom": [[-4.791, 2.48, -16.259], [-1.678, 2.564, -16.244], [-0.008, 5.052, -16.24], [-7.903, 2.564, -16.241], [-6.461, 5.157, -16.229], [-3.121, 5.156, -16.227], [-4.792, 0.828, -14.992], [-7.982, 0.807, -14.968], [-1.603, 0.808, -14.967], [-0.009, 3.374, -14.906], [-3.186, 3.362, -14.894], [-6.397, 3.363, -14.894], [-4.791, 4.297, -13.77], [-1.597, 4.294, -13.717], [-7.985, 4.295, -13.717], [-0.009, 1.575, -13.645], [-3.198, 1.569, -13.617], [-6.384, 1.569, -13.617], [-4.79, 0.621, -12.154], [-1.604, 0.617, -12.14], [-7.975, 0.617, -12.14], [-4.789, 2.602, -11.746], [-7.981, 2.577, -11.733], [-1.594, 2.577, -11.733], [-4.784, 5.205, -10.228], [-1.595, 5.197, -10.214], [-7.972, 5.197, -10.214], [-4.782, 3.249, -9.991], [-7.972, 3.244, -9.984], [-1.591, 3.244, -9.984], [-6.376, 0.628, -9.27], [-3.191, 0.628, -9.27], [-0.001, 0.626, -9.265], [-3.189, 2.574, -9.115], [-6.374, 2.574, -9.115], [-9.564, 2.571, -9.108], [-3.19, 5.185, -7.38], [-6.376, 5.185, -7.38], [-9.566, 5.184, -7.376], [-3.189, 3.232, -7.319], [-6.376, 3.232, -7.319], [-0.0, 3.232, -7.315], [-7.971, 0.635, -6.465], [-4.783, 0.636, -6.465], [-1.596, 0.635, -6.465], [-4.782, 2.591, -6.406], [-7.97, 2.591, -6.406], [-1.595, 2.591, -6.406], [-4.782, 0.002, -4.6], [-4.783, 3.24, -4.592], [-1.594, 0.002, -4.6], [-1.595, 3.24, -4.592], [-7.97, 0.002, -4.6], [-7.971, 3.24, -4.592], [-6.377, 2.599, -3.682], [-6.377, 0.642, -3.682], [-3.188, 2.599, -3.682], [-3.188, 0.642, -3.682], [0.0, 2.599, -3.682], [0.0, 0.642, -3.682], [-3.188, 0.002, -1.841], [-3.188, 3.239, -1.841], [0.0, 0.002, -1.841], [0.0, 3.239, -1.841], [-6.377, 0.002, -1.841], [-6.377, 3.239, -1.841], [-4.783, 2.599, -0.92], [-4.783, 0.642, -0.92], [-1.594, 2.599, -0.92], [-1.594, 0.642, -0.92], [-7.971, 2.599, -0.92], [-7.971, 0.642, -0.92], [-1.594, 0.002, 0.92], [-1.594, 3.239, 0.92], [-7.971, 0.002, 0.92], [-7.971, 3.239, 0.92], [-4.783, 0.002, 0.92], [-4.783, 3.239, 0.92], [-3.188, 2.599, 1.841], [-3.188, 0.642, 1.841], [0.0, 2.599, 1.841], [0.0, 0.642, 1.841], [-6.377, 2.599, 1.841], [-6.377, 0.642, 1.841], [0.0, 0.002, 3.682], [0.0, 3.239, 3.682], [-6.377, 0.002, 3.682], [-6.377, 3.239, 3.682], [-3.188, 0.002, 3.682], [-3.188, 3.239, 3.682], [-1.594, 2.601, 4.614], [-1.595, 0.649, 4.565], [-7.97, 2.6, 4.617], [-7.971, 0.647, 4.568], [-4.783, 2.6, 4.617], [-4.784, 0.647, 4.568], [-1.594, 5.192, 6.361], [-4.783, 5.19, 6.366], [-7.97, 5.19, 6.366], [-1.593, 3.258, 6.532], [-7.966, 3.255, 6.537], [-4.784, 3.255, 6.537], [-0.001, 0.682, 7.166], [-3.188, 0.682, 7.166], [-6.377, 0.675, 7.179], [-9.563, 2.633, 7.45], [-3.186, 2.633, 7.45], [-6.374, 2.627, 7.466], [-0.006, 0.414, 9.005], [-3.188, 0.414, 9.005], [-6.38, 0.388, 9.017], [-9.562, 2.427, 9.481], [-3.189, 2.427, 9.481], [-6.375, 2.429, 9.494], [-4.789, 1.497, 10.907], [-7.972, 1.498, 10.907], [-1.598, 1.494, 10.934], [-0.007, 3.965, 10.992], [-3.185, 3.966, 10.992], [-6.38, 3.964, 11.045], [-4.775, 4.896, 12.175], [-7.985, 4.897, 12.176], [-1.597, 4.886, 12.186], [-3.193, 2.254, 12.254], [-0.004, 2.253, 12.254], [-6.38, 2.236, 12.279], [-4.711, 3.105, 13.508], [-8.051, 3.106, 13.509], [-1.599, 3.207, 13.52], [-9.492, 0.502, 13.528], [-3.27, 0.502, 13.529], [-6.382, 0.584, 13.546], [-7.956, 1.386, 14.855], [-3.172, 3.973, 14.855], [-4.808, 1.386, 14.855], [-0.026, 3.973, 14.856], [-3.268, 2.259, 16.193], [-8.054, 4.856, 16.194], [-9.494, 2.258, 16.195], [-4.707, 4.855, 16.195], [-1.599, 4.756, 16.225], [-6.382, 2.157, 16.222], [-9.561, 0.477, 17.491], [-4.778, 3.075, 17.489], [-1.599, 3.076, 17.493], [-6.381, 0.478, 17.488], [-3.203, 0.478, 17.492], [-7.986, 3.076, 17.489], [-1.6, 1.397, 18.759], [-6.383, 3.992, 18.756], [-9.492, 3.894, 18.786], [-4.712, 1.298, 18.785], [-3.273, 3.894, 18.788], [-8.053, 1.298, 18.786], [-7.958, 4.773, 20.123], [-3.175, 2.167, 20.125], [-4.81, 4.773, 20.123], [-0.026, 2.167, 20.125]]}, "structure_relaxed_in_r2scan": {"lattice_angstrom": [[0.0, 5.194, 0.0], [-9.565, 0.0, 0.0], [3.188, 0.472, 37.689]], "species": ["Nb", "Nb", "Nb", "Nb", "Nb", "Nb", "C", "C", "C", "C", "C", "C", "Nb", "Nb", "Nb", "Nb", "Nb", "Nb", "N", "N", "N", "Ga", "Ga", "Ga", "Ga", "Ga", "Ga", "N", "N", "N", "N", "N", "N", "Ga", "Ga", "Ga", "Ga", "Ga", "Ga", "N", "N", "N", "N", "N", "N", "Ga", "Ga", "Ga", "Ga", "N", "Ga", "N", "Ga", "N", "Ga", "N", "Ga", "N", "Ga", "N", "Ga", "N", "Ga", "N", "Ga", "N", "Ga", "N", "Ga", "N", "Ga", "N", "Ga", "N", "Ga", "N", "Ga", "N", "Ga", "N", "Ga", "N", "Ga", "N", "Ga", "N", "Ga", "N", "Ga", "N", "Ga", "N", "Ga", "N", "Ga", "N", "Ga", "Ga", "Ga", "N", "N", "N", "N", "N", "N", "Ga", "Ga", "Ga", "Ga", "Ga", "Ga", "N", "N", "N", "Nb", "Nb", "Nb", "Nb", "Nb", "Nb", "C", "C", "C", "C", "C", "C", "Nb", "Nb", "Nb", "Nb", "Nb", "Nb", "C", "C", "C", "C", "Nb", "Nb", "Nb", "Nb", "Nb", "Nb", "C", "C", "C", "C", "C", "C", "Nb", "Nb", "Nb", "Nb", "Nb", "Nb", "C", "C", "C", "C"], "cartesian_positions_angstrom": [[-4.786, 2.483, -16.261], [-1.691, 2.587, -16.242], [-0.003, 5.061, -16.243], [-7.88, 2.587, -16.242], [-6.468, 5.182, -16.236], [-3.104, 5.182, -16.236], [-4.786, 0.841, -14.98], [-7.982, 0.826, -14.968], [-1.589, 0.826, -14.969], [-0.003, 3.397, -14.906], [-3.184, 3.383, -14.904], [-6.387, 3.383, -14.904], [-4.786, 4.302, -13.805], [-1.602, 4.29, -13.717], [-7.969, 4.29, -13.716], [-0.003, 1.561, -13.649], [-3.18, 1.566, -13.607], [-6.39, 1.566, -13.607], [-4.785, 0.603, -12.137], [-1.6, 0.598, -12.121], [-7.97, 0.598, -12.121], [-4.785, 2.596, -11.754], [-7.988, 2.563, -11.73], [-1.581, 2.563, -11.731], [-4.784, 5.213, -10.234], [-1.596, 5.202, -10.216], [-7.972, 5.202, -10.216], [-4.784, 3.26, -9.992], [-7.975, 3.254, -9.976], [-1.593, 3.254, -9.976], [-6.376, 0.641, -9.256], [-3.192, 0.641, -9.256], [-0.001, 0.639, -9.252], [-3.192, 2.588, -9.12], [-6.376, 2.588, -9.12], [-9.567, 2.586, -9.107], [-3.191, 5.193, -7.39], [-6.376, 5.193, -7.39], [-9.566, 5.192, -7.385], [-3.19, 3.241, -7.31], [-6.376, 3.241, -7.31], [-0.001, 3.241, -7.302], [-7.971, 0.642, -6.46], [-4.783, 0.642, -6.46], [-1.596, 0.642, -6.46], [-4.783, 2.597, -6.409], [-7.97, 2.597, -6.408], [-1.597, 2.597, -6.408], [-4.783, 0.003, -4.606], [-4.783, 3.242, -4.586], [-1.595, 0.003, -4.606], [-1.595, 3.242, -4.585], [-7.971, 0.003, -4.606], [-7.971, 3.242, -4.585], [-6.377, 2.599, -3.682], [-6.377, 0.642, -3.682], [-3.188, 2.599, -3.682], [-3.188, 0.642, -3.682], [0.0, 2.599, -3.682], [0.0, 0.642, -3.682], [-3.188, 0.002, -1.841], [-3.188, 3.239, -1.841], [0.0, 0.002, -1.841], [0.0, 3.239, -1.841], [-6.377, 0.002, -1.841], [-6.377, 3.239, -1.841], [-4.783, 2.599, -0.92], [-4.783, 0.642, -0.92], [-1.594, 2.599, -0.92], [-1.594, 0.642, -0.92], [-7.971, 2.599, -0.92], [-7.971, 0.642, -0.92], [-1.594, 0.002, 0.92], [-1.594, 3.239, 0.92], [-7.971, 0.002, 0.92], [-7.971, 3.239, 0.92], [-4.783, 0.002, 0.92], [-4.783, 3.239, 0.92], [-3.188, 2.599, 1.841], [-3.188, 0.642, 1.841], [0.0, 2.599, 1.841], [0.0, 0.642, 1.841], [-6.377, 2.599, 1.841], [-6.377, 0.642, 1.841], [0.0, 0.002, 3.682], [0.0, 3.239, 3.682], [-6.377, 0.002, 3.682], [-6.377, 3.239, 3.682], [-3.188, 0.002, 3.682], [-3.188, 3.239, 3.682], [-1.594, 2.601, 4.623], [-1.594, 0.654, 4.548], [-7.97, 2.601, 4.627], [-7.97, 0.651, 4.555], [-4.784, 2.601, 4.627], [-4.784, 0.651, 4.555], [-1.595, 5.197, 6.356], [-4.785, 5.194, 6.366], [-7.97, 5.194, 6.366], [-1.595, 3.263, 6.511], [-7.967, 3.259, 6.516], [-4.788, 3.259, 6.516], [-0.003, 0.688, 7.152], [-3.187, 0.688, 7.152], [-6.377, 0.676, 7.175], [-9.565, 2.636, 7.448], [-3.19, 2.636, 7.448], [-6.377, 2.627, 7.471], [-0.021, 0.436, 9.01], [-3.171, 0.436, 9.01], [-6.379, 0.396, 9.031], [-9.562, 2.447, 9.459], [-3.196, 2.447, 9.459], [-6.378, 2.445, 9.476], [-4.774, 1.504, 10.899], [-7.984, 1.504, 10.899], [-1.597, 1.511, 10.944], [0.007, 3.972, 10.999], [-3.201, 3.972, 10.999], [-6.379, 3.958, 11.088], [-4.78, 4.882, 12.194], [-7.979, 4.882, 12.194], [-1.597, 4.869, 12.192], [-3.182, 2.243, 12.269], [-0.012, 2.243, 12.269], [-6.379, 2.23, 12.281], [-4.697, 3.085, 13.527], [-8.062, 3.085, 13.528], [-1.597, 3.208, 13.529], [-9.47, 0.482, 13.532], [-3.289, 0.482, 13.532], [-6.38, 0.587, 13.553], [-7.95, 1.374, 14.862], [-3.162, 3.973, 14.872], [-4.81, 1.374, 14.862], [-0.032, 3.973, 14.872], [-3.279, 2.245, 16.195], [-8.064, 4.844, 16.194], [-9.48, 2.245, 16.195], [-4.696, 4.844, 16.194], [-1.597, 4.744, 16.242], [-6.38, 2.148, 16.229], [-9.563, 0.473, 17.492], [-4.781, 3.071, 17.488], [-1.597, 3.071, 17.498], [-6.38, 0.473, 17.482], [-3.196, 0.473, 17.492], [-7.979, 3.071, 17.488], [-1.597, 1.396, 18.751], [-6.38, 3.993, 18.737], [-9.478, 3.895, 18.786], [-4.698, 1.3, 18.786], [-3.282, 3.895, 18.786], [-8.062, 1.299, 18.786], [-7.946, 4.765, 20.11], [-3.166, 2.17, 20.116], [-4.814, 4.765, 20.11], [-0.029, 2.17, 20.116]]}}, {"contact_face": "(13-1)", "contact_strains_percent": [0.6, -5.1], "area_angstrom2": 49.7, "formula": "C25Ga42N42Nb36", "electron_barrier_eV": 0.58, "hole_barrier_eV": 2.57, "interface_energy_J_per_m2": 1.47, "k_mesh": [4, 4, 1], "largest_force_eV_per_angstrom": 0.077, "relaxation_settled": true, "thickest_mixed_layer_angstrom": 0.0, "contact_atoms": 61, "contact_atoms_over_3.6_angstrom_from_the_semiconductors": 40, "structure_from_the_learned_potential": {"lattice_angstrom": [[-3.188, 5.194, 0.0], [-6.377, -5.194, 0.0], [3.175, -0.701, 34.898]], "species": ["Nb", "Nb", "Nb", "Nb", "Nb", "Nb", "C", "C", "C", "C", "C", "Nb", "Nb", "Nb", "Nb", "Nb", "Nb", "N", "N", "N", "Ga", "Ga", "Ga", "Ga", "Ga", "Ga", "N", "N", "N", "N", "N", "N", "Ga", "Ga", "Ga", "Ga", "N", "Ga", "N", "Ga", "N", "Ga", "N", "Ga", "N", "Ga", "N", "Ga", "N", "Ga", "N", "Ga", "N", "Ga", "N", "Ga", "N", "Ga", "N", "Ga", "N", "Ga", "N", "Ga", "N", "Ga", "N", "Ga", "N", "Ga", "N", "Ga", "N", "Ga", "N", "Ga", "N", "Ga", "N", "Ga", "N", "Ga", "N", "Ga", "Ga", "Ga", "N", "N", "N", "N", "N", "N", "Ga", "Ga", "Ga", "Ga", "Ga", "Ga", "N", "N", "N", "Nb", "Nb", "Nb", "Nb", "Nb", "Nb", "C", "C", "C", "C", "C", "Nb", "Nb", "Nb", "Nb", "Nb", "Nb", "C", "C", "C", "C", "C", "Nb", "Nb", "Nb", "Nb", "Nb", "Nb", "C", "C", "C", "C", "C", "Nb", "Nb", "Nb", "Nb", "Nb", "Nb", "C", "C", "C", "C", "C"], "cartesian_positions_angstrom": [[-3.184, 0.692, -13.577], [-7.893, -1.857, -13.556], [-4.862, 3.294, -13.528], [-6.325, 0.716, -13.455], [-6.443, -4.52, -13.443], [-4.79, -1.895, -13.41], [-4.787, -0.144, -12.2], [-1.592, -0.144, -12.198], [-7.99, -0.167, -12.188], [-6.397, -2.749, -12.17], [-6.372, 2.458, -12.156], [-3.174, -0.885, -11.007], [-6.402, -0.924, -10.992], [-3.195, 4.282, -10.948], [-4.787, -3.643, -10.913], [-1.558, 1.542, -10.841], [-4.825, 1.536, -10.837], [-6.392, -4.584, -9.422], [-6.359, 0.64, -9.404], [-3.197, 0.616, -9.387], [-3.186, 2.568, -8.997], [-6.398, 2.633, -8.988], [-6.362, -2.58, -8.981], [-6.373, 0.031, -7.467], [-3.191, 5.206, -7.467], [-3.191, 0.022, -7.459], [-3.188, 3.253, -7.254], [-6.373, -1.93, -7.234], [-3.19, -1.933, -7.233], [-7.974, 0.639, -6.517], [-1.592, 0.64, -6.512], [-4.784, 0.643, -6.506], [-1.594, 2.586, -6.374], [-4.781, 2.588, -6.374], [-4.782, -2.607, -6.365], [-4.783, 0.006, -4.611], [-4.783, -1.948, -4.574], [-1.594, 0.005, -4.612], [-4.782, 3.246, -4.58], [-7.971, 0.004, -4.614], [-7.972, -1.949, -4.581], [-6.377, -2.595, -3.682], [-6.377, -4.552, -3.682], [-3.188, -2.595, -3.682], [-6.377, 0.642, -3.682], [-3.188, 2.599, -3.682], [-3.188, 0.642, -3.682], [-3.188, 0.002, -1.841], [-3.188, -1.955, -1.841], [-6.377, -5.192, -1.841], [-3.188, 3.239, -1.841], [-6.377, 0.002, -1.841], [-6.377, -1.955, -1.841], [-4.783, -2.595, -0.92], [-7.971, 0.642, -0.92], [-4.783, 2.599, -0.92], [-4.783, 0.642, -0.92], [-7.971, -2.595, -0.92], [-1.594, 0.642, -0.92], [-1.594, 0.002, 0.92], [-4.783, 3.239, 0.92], [-7.971, 0.002, 0.92], [-7.971, -1.955, 0.92], [-4.783, 0.002, 0.92], [-4.783, -1.955, 0.92], [-3.188, -2.595, 1.841], [-6.377, 0.642, 1.841], [-3.188, 2.599, 1.841], [-3.188, 0.642, 1.841], [-6.377, -2.595, 1.841], [-6.377, -4.552, 1.841], [-6.377, -5.192, 3.682], [-3.188, 3.239, 3.682], [-6.377, 0.002, 3.682], [-6.377, -1.955, 3.682], [-3.188, 0.002, 3.682], [-3.188, -1.955, 3.682], [-4.782, 2.606, 4.616], [-4.782, 0.651, 4.575], [-7.971, -2.59, 4.615], [-1.595, 0.649, 4.579], [-4.782, -2.59, 4.614], [-7.971, 0.65, 4.576], [-4.781, -0.004, 6.37], [-7.969, -0.007, 6.37], [-1.596, -0.003, 6.377], [-4.783, -1.95, 6.507], [-4.782, 3.246, 6.512], [-7.97, -1.954, 6.511], [-6.375, 0.676, 7.231], [-6.374, -4.532, 7.239], [-3.192, 0.678, 7.24], [-6.374, -2.579, 7.465], [-3.188, 2.63, 7.467], [-6.377, 2.634, 7.469], [-6.372, -0.009, 8.97], [-3.181, 5.186, 8.985], [-3.202, 0.057, 9.002], [-3.18, -1.938, 9.385], [-6.38, -1.98, 9.39], [-3.191, 3.245, 9.413], [-1.64, -1.018, 10.834], [-7.926, -1.022, 10.836], [-4.783, -1.024, 10.865], [-6.351, 1.701, 10.96], [-6.394, -3.53, 10.983], [-3.194, 1.777, 10.998], [-4.774, 0.774, 12.111], [-1.6, 0.752, 12.128], [-7.971, 0.756, 12.135], [-6.381, -1.793, 12.178], [-3.183, -1.787, 12.19], [-3.125, -0.038, 13.426], [-4.786, -2.703, 13.433], [-6.443, -0.074, 13.443], [-1.533, 2.507, 13.529], [-3.202, 5.106, 13.538], [-4.854, 2.461, 13.553], [-6.376, -3.548, 14.779], [-1.608, -0.943, 14.791], [-6.385, 1.665, 14.804], [-7.968, -0.935, 14.806], [-3.2, 1.663, 14.824], [-7.9, 0.858, 16.041], [-3.193, 3.385, 16.057], [-1.679, 0.811, 16.065], [-3.116, -1.788, 16.177], [-4.797, 0.828, 16.189], [-6.463, -1.847, 16.194], [-4.786, 2.552, 17.429], [-6.399, -0.053, 17.428], [-1.605, 2.553, 17.44], [-3.188, -0.037, 17.453], [-4.799, -2.639, 17.454], [-3.122, 1.758, 18.684], [-4.794, -0.914, 18.692], [-6.47, 1.704, 18.703], [-7.904, -0.9, 18.815], [-6.395, -3.469, 18.825], [-1.688, -0.951, 18.841], [-6.386, -1.748, 20.066], [-1.621, 0.847, 20.07], [-3.205, -1.747, 20.083], [-7.979, 0.855, 20.082], [-3.207, 3.451, 20.096]]}, "structure_relaxed_in_r2scan": {"lattice_angstrom": [[-3.188, 5.194, 0.0], [-6.377, -5.194, 0.0], [3.176, -0.704, 34.858]], "species": ["Nb", "Nb", "Nb", "Nb", "Nb", "Nb", "C", "C", "C", "C", "C", "Nb", "Nb", "Nb", "Nb", "Nb", "Nb", "N", "N", "N", "Ga", "Ga", "Ga", "Ga", "Ga", "Ga", "N", "N", "N", "N", "N", "N", "Ga", "Ga", "Ga", "Ga", "N", "Ga", "N", "Ga", "N", "Ga", "N", "Ga", "N", "Ga", "N", "Ga", "N", "Ga", "N", "Ga", "N", "Ga", "N", "Ga", "N", "Ga", "N", "Ga", "N", "Ga", "N", "Ga", "N", "Ga", "N", "Ga", "N", "Ga", "N", "Ga", "N", "Ga", "N", "Ga", "N", "Ga", "N", "Ga", "N", "Ga", "N", "Ga", "Ga", "Ga", "N", "N", "N", "N", "N", "N", "Ga", "Ga", "Ga", "Ga", "Ga", "Ga", "N", "N", "N", "Nb", "Nb", "Nb", "Nb", "Nb", "Nb", "C", "C", "C", "C", "C", "Nb", "Nb", "Nb", "Nb", "Nb", "Nb", "C", "C", "C", "C", "C", "Nb", "Nb", "Nb", "Nb", "Nb", "Nb", "C", "C", "C", "C", "C", "Nb", "Nb", "Nb", "Nb", "Nb", "Nb", "C", "C", "C", "C", "C"], "cartesian_positions_angstrom": [[-3.182, 0.695, -13.548], [-7.886, -1.856, -13.548], [-4.866, 3.29, -13.53], [-6.319, 0.696, -13.422], [-6.443, -4.529, -13.426], [-4.77, -1.883, -13.402], [-4.796, -0.156, -12.184], [-1.576, -0.154, -12.18], [-7.99, -0.173, -12.185], [-6.395, -2.753, -12.169], [-6.38, 2.464, -12.131], [-3.168, -0.888, -11.006], [-6.404, -0.929, -10.987], [-3.192, 4.257, -10.927], [-4.803, -3.647, -10.916], [-1.574, 1.537, -10.834], [-4.807, 1.539, -10.845], [-6.389, -4.602, -9.421], [-6.364, 0.627, -9.41], [-3.184, 0.601, -9.365], [-3.182, 2.564, -8.988], [-6.408, 2.628, -8.996], [-6.369, -2.59, -8.982], [-6.372, 0.034, -7.483], [-3.192, 5.206, -7.473], [-3.188, 0.02, -7.464], [-3.19, 3.261, -7.226], [-6.373, -1.92, -7.221], [-3.193, -1.928, -7.22], [-7.973, 0.648, -6.511], [-1.589, 0.649, -6.5], [-4.784, 0.65, -6.498], [-1.594, 2.599, -6.372], [-4.784, 2.596, -6.372], [-4.784, -2.597, -6.366], [-4.784, 0.007, -4.624], [-4.783, -1.947, -4.56], [-1.594, 0.007, -4.624], [-4.783, 3.247, -4.564], [-7.971, 0.007, -4.628], [-7.971, -1.946, -4.565], [-6.377, -2.595, -3.682], [-6.377, -4.552, -3.682], [-3.188, -2.595, -3.682], [-6.377, 0.642, -3.682], [-3.188, 2.599, -3.682], [-3.188, 0.642, -3.682], [-3.188, 0.002, -1.841], [-3.188, -1.955, -1.841], [-6.377, -5.192, -1.841], [-3.188, 3.239, -1.841], [-6.377, 0.002, -1.841], [-6.377, -1.955, -1.841], [-4.783, -2.595, -0.92], [-7.971, 0.642, -0.92], [-4.783, 2.599, -0.92], [-4.783, 0.642, -0.92], [-7.971, -2.595, -0.92], [-1.594, 0.642, -0.92], [-1.594, 0.002, 0.92], [-4.783, 3.239, 0.92], [-7.971, 0.002, 0.92], [-7.971, -1.955, 0.92], [-4.783, 0.002, 0.92], [-4.783, -1.955, 0.92], [-3.188, -2.595, 1.841], [-6.377, 0.642, 1.841], [-3.188, 2.599, 1.841], [-3.188, 0.642, 1.841], [-6.377, -2.595, 1.841], [-6.377, -4.552, 1.841], [-6.377, -5.192, 3.682], [-3.188, 3.239, 3.682], [-6.377, 0.002, 3.682], [-6.377, -1.955, 3.682], [-3.188, 0.002, 3.682], [-3.188, -1.955, 3.682], [-4.783, 2.606, 4.628], [-4.781, 0.653, 4.563], [-7.972, -2.59, 4.626], [-1.596, 0.651, 4.565], [-4.782, -2.588, 4.625], [-7.971, 0.652, 4.56], [-4.781, 0.008, 6.373], [-7.97, 0.001, 6.368], [-1.602, 0.006, 6.376], [-4.784, -1.942, 6.494], [-4.784, 3.252, 6.502], [-7.97, -1.947, 6.5], [-6.378, 0.678, 7.22], [-6.377, -4.531, 7.22], [-3.192, 0.684, 7.239], [-6.374, -2.586, 7.462], [-3.189, 2.63, 7.475], [-6.382, 2.633, 7.474], [-6.364, -0.036, 8.966], [-3.202, 5.171, 8.98], [-3.206, 0.064, 9.022], [-3.199, -1.958, 9.368], [-6.375, -2.022, 9.372], [-3.186, 3.22, 9.414], [-1.654, -1.035, 10.837], [-7.916, -1.035, 10.829], [-4.784, -1.054, 10.854], [-6.357, 1.686, 10.959], [-6.38, -3.551, 10.985], [-3.203, 1.772, 11.018], [-4.776, 0.777, 12.137], [-1.608, 0.749, 12.119], [-7.956, 0.765, 12.129], [-6.378, -1.806, 12.171], [-3.175, -1.796, 12.194], [-3.111, -0.047, 13.438], [-4.79, -2.7, 13.432], [-6.451, -0.066, 13.432], [-1.551, 2.516, 13.522], [-3.188, 5.121, 13.555], [-4.83, 2.463, 13.566], [-6.373, -3.531, 14.779], [-1.595, -0.939, 14.78], [-6.379, 1.663, 14.809], [-7.965, -0.926, 14.81], [-3.198, 1.652, 14.83], [-7.896, 0.864, 16.039], [-3.2, 3.379, 16.047], [-1.682, 0.803, 16.058], [-3.104, -1.788, 16.188], [-4.777, 0.83, 16.202], [-6.478, -1.839, 16.192], [-4.783, 2.556, 17.431], [-6.399, -0.052, 17.4], [-1.597, 2.557, 17.437], [-3.178, -0.032, 17.457], [-4.798, -2.645, 17.435], [-3.111, 1.755, 18.661], [-4.808, -0.919, 18.672], [-6.47, 1.702, 18.681], [-7.9, -0.886, 18.796], [-6.375, -3.465, 18.804], [-1.69, -0.941, 18.827], [-6.389, -1.747, 20.043], [-1.626, 0.841, 20.05], [-3.203, -1.746, 20.051], [-7.973, 0.85, 20.079], [-3.201, 3.451, 20.073]]}}], "notes_on_the_results": {"notes": ["the search could add or remove atoms at the chemical potentials given, as if from a reservoir, and the interface energy includes what that gained; had the two crystals been their only source, with pure elements left over, the same cells would give 2.00 J/m², or less if those elements reacted in turn"]}, "run_times": ["structure search with the learned potential PET-MAD, 4 runs (145 to 189 atoms): 775 to 1,272 s each on 16 vCPUs (AMD EPYC).", "r²SCAN relaxation in our DFT code, 4 runs (145 to 189 atoms): 141 to 623 s each on 16 vCPUs (Intel Xeon).", "r²SCAN single point in our DFT code (189 atoms): 1,189 s on 16 vCPUs (Intel Xeon).", "r²SCAN single point in our DFT code, 3 runs (145 to 158 atoms): 222 to 481 s each on 16 vCPUs (AMD EPYC, Intel Xeon)."]}